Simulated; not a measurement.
{"formula": "Na2LiRhCl6", "space_group": "R3", "property": "refractive index and optical absorption", "method": {"name": "r²SCAN by independent particles, moved to HSE06's gap, without excitons, local fields, phonons or spin–orbit coupling", "program": "dft", "known_error": "In our tests on 54 crystals with direct gaps over 1.2 eV, it missed the refractive index measured below the gap by 3% on average, while Abbe numbers were about a quarter too high, and absorption near the edge was often only half the measured."}, "notes": ["If this gap lies between the filled and the empty d levels of Rh, excitations within that shell can absorb light far below it.", "The onsets share the error of HSE06's gap. In our tests on 13 compounds of Ru, Rh or Os without moments, to which it gave under 2.3 eV, HSE06's gap was always wider than the measured one, by 0.35 eV on average.", "Coordinates of k are in the reciprocal axes of the conventional cell.", "The remaining notes are on the crystal's structure and ground state.", "In our tests on compounds of Rh, Ir, Pd, Pt or Au with oxygen or a halogen, the gap in r²SCAN was typically 30 to 50% narrower than HSE06's, which may itself be too wide."], "structure": {"cell": {"a": 6.438, "c": 19.758}, "sites": [["Na", "3a", 0, 0, 0], ["Na", "3a", 0, 0, 0.4932], ["Li", "3a", 0, 0, 0.17], ["Rh", "3a", 0, 0, 0.8261], ["Cl", "9b", 0.0112, 0.7093, 0.897], ["Cl", "9b", 0.0168, 0.3101, 0.7579]], "relaxed_in": "r²SCAN", "starting_structure": "a calculated one from the Alexandria database"}, "values": {"refractive_index_at_long_wavelengths": 1.77, "electronic_permittivity": 3.14, "refractive_index_at_589_nm": 1.82, "refractive_index_at_589_nm_by_polarisation": {"across c": 1.83, "along c": 1.8}, "birefringence_at_long_wavelengths": 0.02, "birefringence_at_589_nm": 0.026, "abbe_number": 22, "onset_of_direct_absorption_at_1_per_μm_eV": 3.72, "onset_above_band_gap_eV": 0.03, "onset_of_direct_absorption_at_10_per_μm_eV": 3.82, "direct_absorption_at_589_nm_per_μm": 0, "efficiency_of_an_ideal_solar_cell_0.5_μm_thick_by_direct_absorption_percent": 0.5}, "ground_state": {"method": "r²SCAN", "program": "dft", "energy_above_hull_meV_per_atom": 19, "magnetic_order": "none"}, "notes_on_the_results": {"notes": ["Every transition is moved up by 1.38 eV, which makes the least direct gap 3.70 eV, as in HSE06. That is also its band gap.", "The transition across r²SCAN's least direct gap, at a point near k = (0.14, 0.31, 0.99), is forbidden or nearly so: its Kane energy 2|p|²/m is under 0.01 eV. The first transition at that point whose mean Kane energy is 1 eV or more lies 2.86 eV higher.", "The polarisations' onsets lie close together: their spread, from where one reaches 1 per μm to where all do, is 0.04 eV.", "Up to 11 eV, the mean ε₂, smoothed by 0.1 eV, has peaks of 1.0 at 3.9 eV, 5.3 at 5.4 eV and 6.3 at 6.8 eV."]}, "run_times": {"this_property": ["HSE06 single point with band energies (10 atoms, 50 k-points, bands at 5 k-points): 29 s on 16 vCPUs (Intel Xeon).", "r²SCAN single point with independent-particle optics (10 atoms, 81 k-points, 90 bands, k·p interpolation between the k-points): 67 s on 4 vCPUs (Intel Xeon).", "r²SCAN single point with independent-particle optics (10 atoms, 81 k-points, 1 k-point for the optics, 23 empty bands): 23 s on 4 vCPUs (Intel Xeon).", "Together these used 14 vCPU-minutes."]}}